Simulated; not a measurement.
{"formula": "Pd2Ga", "space_group": "Pnma", "property": "relaxed structure and ground state", "method": {"name": "r²SCAN", "program": "VASP 6.6.1", "in_general": "The crystal is relaxed with density functional theory in VASP, a plane-wave PAW code, using r²SCAN, a meta-GGA functional, with spin. DFT starts from a learned potential's guess (PET-MAD or PET-OMat) where that lies near the starting structure, and from the starting structure too where the guess goes far. A few collinear magnetic orders are tried wherever a moment survives, and the relaxation keeps the starting symmetry unless such an order lowers it. All this is at 0 K, for perfectly ordered crystals, without zero-point energy, spin–orbit coupling, a Hubbard U or long-range dispersion forces. VASP gives the energies, forces and stresses, and our own optimiser moves the atoms and the cell, with the stress corrected for the finite cutoff."}, "values": {"volume_Å3_per_atom": 14.64, "density_g_per_cm3": 10.68, "formation_energy_eV_per_atom": -0.642, "cohesive_energy_eV_per_atom": 4.32, "band_gap_eV": 0.0, "magnetic_order": "none"}, "structure": {"cell": {"a": 5.55, "b": 4.056, "c": 7.804}, "sites": [["Pd", "4c", 0.0408, 0.25, 0.2064], ["Pd", "4c", 0.1633, 0.25, 0.5662], ["Ga", "4c", 0.2068, 0.25, 0.8916]], "relaxed_in": "r²SCAN", "starting_structure": "a measured one from the Crystallography Open Database", "before_relaxation": {"space_group": "Pnma", "cell": {"a": 5.483, "b": 4.056, "c": 7.786}, "sites": [["Pd", "4c", 0.0429, 0.25, 0.2106], ["Pd", "4c", 0.1651, 0.25, 0.5666], ["Ga", "4c", 0.2016, 0.25, 0.8932]]}}, "measured": ["Measured at 295 K: a = 5.483 Å, b = 4.056 Å and c = 7.786 Å (Kovnir et al., Zeitschrift für Kristallographie - New Crystal Structures 223, 7, 2008; COD 8102983). The relaxed volume is 1.5% larger. In the measured cell, the relaxed fractional coordinates put every atom within 0.04 Å of its measured place."], "notes_on_the_results": {"notes": ["Relaxed Pd₂Ga: space group Pnma, 12 atoms in the primitive cell, 14.64 Å³ per atom, 10.68 g/cm³", "Neighbours: Pd1 has 5 Ga (2 at 2.57, 1 at 2.62 and 2 at 2.86 Å) and 8 Pd at 2.83 to 2.99 Å. Pd2 has 5 Ga (4 at 2.55 and 1 at 3.03 Å) and 8 Pd at 2.83 to 2.99 Å. Ga has 10 Pd at 2.55 to 3.03 Å. The shortest Ga–Ga distance is 3.50 Å.", "Formation energy: −0.642 eV per atom, from fcc Pd (space group Fm-3m, ferromagnetic in r²SCAN, unlike the real metal; the moments lower it by about 10 meV per atom) and α-Ga (space group Cmce).", "Cohesive energy: 4.32 eV per atom, from free atoms. The elements' own are Pd 4.09, Ga 2.84. These all leave out spin–orbit coupling, which usually lowers a free atom's energy more than a bound one's, and so would probably lower the crystal's cohesive energy by up to about 0.03 eV per atom.", "Magnetism: no moments. No lower state came from starting with parallel spins.", "Band gap (r²SCAN): none, so it is a metal. The density of states at the Fermi level, averaged over about 0.1 eV, is 0.40 per eV per atom."]}, "run_times": {"this_calculation": ["VASP, r²SCAN single point, 2 runs (12 atoms, light settings): 5.5 min (36 k-points, spin-polarised) and 9.3 min (140 k-points) on 4 vCPUs (AMD EPYC).", "VASP, r²SCAN single point, 2 runs (12 atoms): 3.8 min (140 k-points, spin-polarised, light settings) and 6.5 min (280 k-points) on 16 vCPUs.", "The learned potential PET-OMat, finite-difference Hessian to precondition DFT's relaxation, 2 runs (12 atoms): 7 to 8 s each on 4 vCPUs.", "VASP, r²SCAN relaxation, 2 runs (12 atoms): 4.9 min (120 k-points, 2 steps) and 26 min (280 k-points, 6 steps) on 16 vCPUs (AMD EPYC).", "VASP, r²SCAN single point with band energies (12 atoms, 240 k-points, bands at 137 k-points): 18 min on 16 vCPUs (Intel Xeon).", "Together these used 17 vCPU-hours."]}}